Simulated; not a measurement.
{"reaction": "[Mn(C₆H₅O₂)(H₂O)₄]⁺ ⇌ [Mn(C₆H₄O₂)(H₂O)₄] + H⁺", "what": "Loss of a proton from Mn(II) with 1 × catecholate, at a net charge of +1", "ligand": {"name": "catecholate", "as_a_neutral_molecule": "C₆H₆O₂", "SMILES_without_its_movable_protons,_and_with_its_donors_numbered": "[O-:1]c1ccccc1[O-:2]"}, "about": "An equilibrium in water at 25 °C and infinite dilution, of the sort that decides what wet etches, cleans and polishes dissolve and keep in solution. A complex here has one central atom, and is given in its lowest form found, with whatever number of bound waters that has. Ions and ligands are crossed to fill series, so many of these species would really precipitate, polymerise or react further, or form too slowly to be seen, and none of that is considered.", "series": ["Loss of a proton from M(II) with 1 × catecholate, at a net charge of +1", "Loss of a proton from Mn(II) with 1 × L, at a net charge of +1", "Loss of a proton from Mn(II) with n × catecholate, at a net charge of +3 − 2n", "Loss of a proton from Mn(II) with 1 × catecholate, at a net charge of q"], "method": {"solvent": "There are two models of the water, both inside a continuum. The fuller one gives each solute 12 explicit outer waters, beyond any that are bound to its centre. The other has no outer waters. The continuum has no hydrogen bonds, and hydrates small or highly charged ions too weakly, so without outer waters a reaction that neutralises charge is often too favourable by many powers of ten.", "structures": "The learned potential OrbMol-v2, with a cheap continuum and corrections from DFT, searched the number of bound waters, the donors, the protons' places, the shape and the conformation. The lowest forms were then relaxed in B3LYP-D4 by PySCF, in C-PCM water with SMD's radii, with def2-SVP on H to F, def2-TZVP on heavier atoms (less the main groups' f functions), and diffuse functions on N, chalcogens and halogens. They were ranked by their free energy in ωB97M-V, the main method, less 8 kJ/mol for each bound water, which is our estimate of its gain from outer waters. The lowest was given outer waters, as were any close second and any likely form with one or two more bound waters, which may last only among outer ones. The lowest of those was then taken, by that method and the potential's vibrations, or by DFT's own where those were in doubt. It's used in every method. The model with no outer waters uses the form from which that cluster was begun, which needn't be its own lowest. Except under its clusters, a species is described below as it is with no outer waters.", "outer_waters": "The learned potential searched about 250 arrangements of the outer waters on that form, and B3LYP-D4 relaxed the whole of the likeliest cluster in which the solute keeps its protons and ligands. Its vibrations are from one-sided differences of DFT's forces, less the potential's estimate of their anharmonic error. A solute X has the chemical potential of X(H₂O)₁₂, less that of (H₂O)₁₂ at a twelfth of the liquid's concentration. One minimum so stands for the liquid's many arrangements. Bound waters may come off as it relaxes, which leaves more than 12 outer ones, and those further ones are subtracted at water's own chemical potential. The solute's conformation isn't searched again among the waters, so it may keep an inner hydrogen bond that they would really open. A free ligand, or an ion with only water's ligands, usually has the mean of two or three independent searches. Any CCSD(T) value with outer waters is ωB97M-V's, plus what CCSD(T) changes in the reaction without them, in which each proton is for this counted as H₃O⁺ less H₂O. There is none if a species has another form among the waters.", "free_energies": "All methods share the terms for nuclear motion: a rigid rotor with B3LYP-D4's unscaled harmonic vibrations, from differences of its forces, with Grimme's free-rotor entropy for modes under about 100 cm⁻¹. Small imaginary wavenumbers, which waters' nearly free turns often give, count as real. The terms include the spin's multiplicity and the symmetry number, which for a complex and its clusters is that of its donors on the nearest ideal polyhedron, halved if it's chiral and its ligand isn't. A linear complex has the whole molecule's, if that is larger. Other forms, conformers and orbital degeneracy aren't counted. Solutes are at 1 mol/L, and water is the pure liquid.", "energies": "Final energies are single points by PySCF, in the def2-TZVPD basis with density fitting, in SMD's continuum of water at 25 °C, with SMD18's radii for Br and I and at least 2 Å for each metal. Elements past Kr have def2's scalar-relativistic core potentials, and there is no other relativity, no spin–orbit coupling and no counterpoise correction. The second continuum is C-PCM, with 1.2 times the van der Waals radii (1.32 Å for H, and at least 2.4 Å for metals) and no surface tensions. The values in a vacuum are on the same structures. There most ions with two or more negative charges don't bind their last electrons, which only the basis holds in. Open shells are unrestricted. Several fillings of the centre's open shell were tried where its levels lie close.", "water": "With outer waters, a water molecule's chemical potential is the step from (H₂O)₁₂ to (H₂O)₁₃, by the means of about 16 searches of each. Without them, it's that of one molecule in the continuum, at 55.34 mol/L.", "protons": "With outer waters, the proton's chemical potential is calculated, as the step from (H₂O)₁₂ to H⁺(H₂O)₁₂. Without them it isn't calculated: its hydration free energy is −1112.5 kJ/mol, which Tissandier and colleagues derived from measurements (as given by Kelly, Cramer and Truhlar, J. Phys. Chem. B 111, 408).", "properties": "Charges, spins and Wiberg's bond orders are of ωB97M-V's orbitals in SMD, in intrinsic atomic orbitals that are built on the free atoms' Hartree–Fock orbitals. The frontier levels are that calculation's too, where the lowest empty one is often a diffuse state, and the dipole is about the centre of mass.", "tests": "Of 464 species that were searched again with twice the starts, 13 came out over 14 kJ/mol lower with outer waters, which is 2.5 powers of ten in a constant, and 13 as much higher. The largest fall was 25 kJ/mol. Of 925 searches of outer waters on ions that had several, 1 ended over 25 kJ/mol above their middle one, or the lower of two. Such a stray is left out, but wouldn't be noticed in a complex with a ligand, which nearly always has only one. In 189 reactions with no outer waters, ωB97M-V/def2-QZVPPD was 2.9 kJ/mol from the main method on average (4.2% of their free energies' mean size). In 189 reactions with no outer waters, ωB97M-V by Psi4 was 0.9 kJ/mol from the main method on average (1.3% of their free energies' mean size).", "runs": "The runs below include those on rival forms, whose warnings needn't apply to the forms that are used."}, "results": [{"model": "with 12 outer waters", "equation": "[Mn(C₆H₅O₂)(H₂O)₄]⁺ ⇌ [Mn(C₆H₄O₂)(H₂O)₄] + H⁺", "known_error": "Against 183 pKa values of complexes and oxoacids that were measured, or follow from measured constants, ωB97M-V's values with 12 outer waters were 1.6 powers of ten off on average (26% of their mean size), with a mean error of −0.3. The other methods' average misses were: PBE0-D3(BJ) 2.2, r²SCAN-D4 2.6, CCSD(T) 2.1 (on 81). Between like-charged cases that differ only in the ion or the ligand, the 1548 changes were off by 55% of their measured mean size, and 90% of the 1221 of a power of ten or more had the right sign. Within one oxidation state, the 563 changes were off by 80% of their measured mean size, and 85% of the 362 of a power of ten or more had the right sign. The check of ωB97M-V, whose marks were 2 powers of ten, 50% and 85%, was missed. For the 50 with this case's charges, the mean error was −0.1, with a standard deviation of 2.5. For the 6 with this ion, the mean error was −0.4, with a standard deviation of 2.2. Too few have this ligand to give an error for those.", "scatter": "Independent searches of one solute's outer waters scatter by about 6 kJ/mol, which here is a standard deviation of about 1.4 in the value.", "pKa": {"ωB97M-V": 5.1, "PBE0-D3(BJ)": 3.6, "r²SCAN-D4": 2.8}, "agreement": "The 3 methods agree in sign, and span 2.3, or 45% of ωB97M-V's value. They share the structures and the model of the water, whose errors aren't in that spread."}, {"model": "with no outer waters", "equation": "[Mn(C₆H₅O₂)(H₂O)₄]⁺ ⇌ [Mn(C₆H₄O₂)(H₂O)₄] + H⁺", "known_error": "Against 184 pKa values of complexes and oxoacids that were measured, or follow from measured constants, ωB97M-V's values with no outer waters were 3.7 powers of ten off on average (61% of their mean size), with a mean error of −1.6. The other methods' average misses were: PBE0-D3(BJ) 3.7, r²SCAN-D4 3.6, LC-ωPBE-D3(BJ) 3.8, CCSD(T) 4.3 (on 98). Between like-charged cases that differ only in the ion or the ligand, the 1583 changes were off by 91% of their measured mean size, and 87% of the 1256 of a power of ten or more had the right sign. Within one oxidation state, the 564 changes were off by 118% of their measured mean size, and 85% of the 363 of a power of ten or more had the right sign. The check of ωB97M-V, whose marks were 2 powers of ten, 50% and 85%, was missed. For the 50 with this case's charges, the mean error was −2.6, with a standard deviation of 3.1. For the 6 with this ion, the mean error was −0.8, with a standard deviation of 2.0. Too few have this ligand to give an error for those.", "pKa": {"ωB97M-V": 7.5, "PBE0-D3(BJ)": 9.7, "r²SCAN-D4": 7.8, "LC-ωPBE-D3(BJ)": 10.5}, "agreement": "The 4 methods agree in sign, and span 3.0, or 40% of ωB97M-V's value. They share the structures and the model of the water, whose errors aren't in that spread.", "in_another_continuum": {"ωB97M-V in C-PCM": 7.9}}], "free_energy's_parts_kJ_per_mol": {"ωB97M-V energy in a vacuum": 1085.8, "ωB97M-V SMD solvation": 116.3, "the protons' cited hydration": -1112.5, "B3LYP-D4 nuclear motion, with spin and symmetry": -46.8, "total with no outer waters": 42.7, "ωB97M-V change to the model with outer waters": -13.7, "total with 12 outer waters": 29.0}, "species": [{"species": "[Mn(C₆H₅O₂)(H₂O)₄]⁺", "spin": "sextet", "spins_tried": ["sextet"], "ωB97M-V_⟨S²⟩": 8.752, "coordination_number": 6, "shape": "octahedral", "opposite_each_other": ["H₂O and H₂O", "H₂O and phenolic O of C₆H₅O₂", "H₂O and phenolic OH of C₆H₅O₂"], "bonds_to_the_centre": [{"donor": "phenolic O of C₆H₅O₂", "B3LYP-D4_lengths_Å": [2.056], "ωB97M-V_bond_orders": [0.26]}, {"donor": "phenolic OH of C₆H₅O₂", "B3LYP-D4_lengths_Å": [2.288], "ωB97M-V_bond_orders": [0.11]}, {"donor": "H₂O", "B3LYP-D4_lengths_Å": [2.209, 2.227, 2.251, 2.253], "ωB97M-V_bond_orders": [0.15, 0.14, 0.14, 0.14]}], "ωB97M-V_charges_e": {"Mn": 1.45, "C₆H₅O₂": -0.77, "H₂O, on average": 0.08}, "ωB97M-V_spin_on_the_centre": 4.79, "the_ligands'_movable_protons_are_on": {"phenolic O, bound to the centre": 1}, "most_positive_proton": {"on": "O", "ωB97M-V_charge_e": 0.434, "B3LYP-D4_bond_length_Å": 0.971}, "ωB97M-V_levels_eV": {"highest filled": -7.728, "lowest empty": 0.427}, "ωB97M-V_dipole_D": 18.0, "ωB97M-V_SMD_solvation_energy_kJ_per_mol": -360.2, "B3LYP-D4_zero_point_energy_kJ_per_mol": 505.6, "symmetry_number": 1, "searched": {"relaxations by the learned potential": 176, "constitutions ranked by DFT": 20, "forms that DFT began to relax": 9}, "other_forms": [{"form": "[Mn(C₆H₅O₂)(H₂O)₅]⁺", "spin": "sextet", "shape": "octahedral", "donors": {"phenolic O of C₆H₅O₂": 1, "H₂O": 5}, "the_ligands'_movable_protons_are_on": {"phenolic O": 1}, "free_energy_above_it_with_no_outer_waters_kJ_per_mol": {"ωB97M-V": 19.3, "PBE0-D3(BJ)": 18.8, "r²SCAN-D4": 15.7, "LC-ωPBE-D3(BJ)": 24.9}}, {"form": "[Mn(C₆H₅O₂)(H₂O)₃]⁺", "spin": "sextet", "shape": "trigonal bipyramidal", "donors": {"phenolic OH of C₆H₅O₂": 1, "phenolic O of C₆H₅O₂": 1, "H₂O": 3}, "the_ligands'_movable_protons_are_on": {"phenolic O, bound to the centre": 1}, "free_energy_above_it_with_no_outer_waters_kJ_per_mol": {"ωB97M-V": 16.4, "PBE0-D3(BJ)": 12.7, "r²SCAN-D4": 17.4, "LC-ωPBE-D3(BJ)": 10.9}}], "B3LYP-D4_harmonic_wavenumbers_cm⁻¹": "12 26 38 48 57 67 71 84 89 101 103 112 124 153 196 203 242 242 269 273 293 306 317 322 336 346 424 455 466 470 476 487 508 577 578 610 750 759 788 869 870 946 991 1046 1103 1144 1156 1233 1284 1314 1376 1485 1525 1571 1572 1574 1578 1620 1647 3169 3174 3183 3196 3753 3754 3755 3755 3774 3829 3830 3831 3833", "B3LYP-D4_atoms_Å": "Mn 0.000 0.000 0.000; O 1.399 0.350 1.776; C 2.540 1.038 1.403; C 3.540 1.395 2.299; C 4.667 2.092 1.836; C 4.765 2.414 0.479; C 3.751 2.051 -0.417; C 2.608 1.352 0.019; O 1.621 0.989 -0.791; H 3.434 1.129 3.354; H 5.456 2.375 2.536; H 5.639 2.956 0.108; H 3.827 2.304 -1.478; O -1.334 -0.327 -1.730; O -1.174 1.885 0.367; O -1.371 -0.950 1.475; O 0.845 -2.044 -0.429; H -0.647 2.700 0.331; H -1.495 -1.239 -2.018; H -1.961 -1.644 1.140; H 0.686 -2.727 0.243; H 1.372 0.156 2.726; H 1.804 -2.053 -0.579; H -2.206 0.101 -1.710; H -0.959 -1.325 2.270; H -1.662 1.934 1.205", "forms_compared_with_outer_waters": {"about": "Each is from its own search, and as DFT left it. Their free energies are by ωB97M-V and the learned potential's vibrations, and are unsure by about 10 kJ/mol. ", "forms": [{"form": "[Mn(C₆H₅O₂)(H₂O)₄]⁺", "spin": "sextet", "shape": "octahedral", "donors": {"phenolic OH of C₆H₅O₂": 1, "phenolic O of C₆H₅O₂": 1, "H₂O": 4}, "the_ligands'_movable_protons_are_on": {"phenolic O, bound to the centre": 1}, "free_energy_kJ_per_mol": 0}, {"form": "[Mn(C₆H₅O₂)(H₂O)₅]⁺", "spin": "sextet", "shape": "octahedral", "donors": {"phenolic O of C₆H₅O₂": 1, "H₂O": 5}, "the_ligands'_movable_protons_are_on": {"phenolic O": 1}, "free_energy_kJ_per_mol": 16}]}, "its_clusters_with_outer_waters": [{"hydrogen_bonds_given_to_the_outer_waters": 9, "hydrogen_bonds_taken_from_them": 6, "ωB97M-V_charge_on_them_e": 0.25, "B3LYP-D4_bonds_to_the_centre_Å": {"phenolic O of C₆H₅O₂": [2.123], "phenolic OH of C₆H₅O₂": [2.246], "H₂O": [2.234, 2.237, 2.259, 2.264]}, "ωB97M-V_chemical_potential_less_that_with_no_outer_waters_kJ_per_mol": -20.3}], "the_first_cluster's_B3LYP-D4_atoms_Å": "Mn 0.000 0.000 0.000; O 0.872 -0.026 2.069; C 2.102 0.578 2.148; C 2.766 0.805 3.351; C 4.019 1.437 3.346; C 4.585 1.843 2.134; C 3.909 1.621 0.927; C 2.656 0.987 0.910; O 1.976 0.744 -0.221; H 2.299 0.492 4.288; H 4.540 1.613 4.289; H 5.560 2.337 2.122; H 4.349 1.933 -0.024; O -0.681 0.205 -2.117; O -1.110 1.892 0.439; O -1.786 -0.984 0.974; O 0.529 -2.154 -0.451; H -0.592 2.739 0.331; H -0.919 -0.705 -2.430; H -2.507 -1.151 0.316; H 0.402 -2.693 0.361; H 0.675 -0.635 2.848; H 1.482 -2.178 -0.710; H -1.540 0.692 -2.095; H -1.498 -1.864 1.316; H -1.470 1.863 1.352; O 0.748 1.696 -3.974; H 0.096 2.203 -4.482; H 0.214 1.128 -3.370; O 0.362 4.068 -0.015; H 0.960 3.730 -0.737; H -0.139 4.796 -0.413; O -2.304 0.969 2.806; H -2.234 0.184 2.206; H -3.245 1.201 2.817; O 3.060 -1.519 -1.227; H 2.744 -0.615 -0.965; H 3.160 -1.487 -2.191; O -3.017 1.456 -1.469; H -3.444 2.225 -1.874; H -2.476 1.790 -0.714; O -1.434 -2.395 -2.442; H -2.261 -2.162 -1.970; H -0.771 -2.531 -1.730; O -0.471 -3.198 1.899; H -0.177 -2.788 2.751; H -0.826 -4.072 2.120; O -3.593 -1.205 -1.031; H -4.521 -1.440 -0.879; H -3.583 -0.245 -1.253; O -1.502 -0.099 5.223; H -2.266 -0.535 5.630; H -1.850 0.317 4.396; O 2.023 2.906 -1.798; H 1.579 2.614 -2.625; H 2.062 2.076 -1.248; O 2.624 -2.094 5.431; H 2.924 -3.016 5.468; H 3.326 -1.628 4.949; O 0.320 -1.688 3.999; H -0.337 -1.195 4.555; H 1.119 -1.856 4.555"}, {"species": "[Mn(C₆H₄O₂)(H₂O)₄]", "spin": "sextet", "spins_tried": ["sextet"], "ωB97M-V_⟨S²⟩": 8.752, "coordination_number": 6, "shape": "octahedral", "opposite_each_other": ["H₂O and H₂O", "H₂O and phenolic O of C₆H₄O₂", "H₂O and phenolic O of C₆H₄O₂"], "bonds_to_the_centre": [{"donor": "phenolic O of C₆H₄O₂", "B3LYP-D4_lengths_Å": [2.087, 2.094], "ωB97M-V_bond_orders": [0.24, 0.24]}, {"donor": "H₂O", "B3LYP-D4_lengths_Å": [2.263, 2.278, 2.302, 2.304], "ωB97M-V_bond_orders": [0.13, 0.13, 0.12, 0.12]}], "ωB97M-V_charges_e": {"Mn": 1.42, "C₆H₄O₂": -1.7, "H₂O, on average": 0.07}, "ωB97M-V_spin_on_the_centre": 4.78, "most_positive_proton": {"on": "O", "ωB97M-V_charge_e": 0.429, "B3LYP-D4_bond_length_Å": 0.97}, "ωB97M-V_levels_eV": {"highest filled": -6.934, "lowest empty": 0.519}, "ωB97M-V_dipole_D": 19.05, "ωB97M-V_SMD_solvation_energy_kJ_per_mol": -243.9, "B3LYP-D4_zero_point_energy_kJ_per_mol": 473.1, "symmetry_number": 2, "searched": {"relaxations by the learned potential": 352, "constitutions ranked by DFT": 39, "forms that DFT began to relax": 14}, "other_forms": [{"form": "[Mn(C₆H₄O₂)(H₂O)₃]", "spin": "sextet", "shape": "trigonal bipyramidal", "donors": {"phenolic O of C₆H₄O₂": 2, "H₂O": 3}, "free_energy_above_it_with_no_outer_waters_kJ_per_mol": {"ωB97M-V": 4.7, "PBE0-D3(BJ)": 0.8, "r²SCAN-D4": 4.9, "LC-ωPBE-D3(BJ)": -0.7}}, {"form": "[Mn(C₆H₅O₂)(OH)(H₂O)₂]", "spin": "sextet", "shape": "trigonal bipyramidal", "donors": {"phenolic OH of C₆H₅O₂": 1, "phenolic O of C₆H₅O₂": 1, "H₂O": 2, "OH": 1}, "the_ligands'_movable_protons_are_on": {"phenolic O, bound to the centre": 1}, "free_energy_above_it_with_no_outer_waters_kJ_per_mol": {"ωB97M-V": 18.9, "PBE0-D3(BJ)": 17.5, "r²SCAN-D4": 22.7, "LC-ωPBE-D3(BJ)": 12.3}}], "B3LYP-D4_harmonic_wavenumbers_cm⁻¹": "47i 19 41 49 66 78 88 91 98 107 113 115 135 189 189 193 233 241 256 279 304 310 311 332 346 435 443 446 457 470 473 515 584 597 611 747 758 791 858 870 925 967 1042 1103 1138 1225 1278 1284 1349 1464 1510 1567 1572 1574 1576 1603 1610 3149 3153 3165 3179 3756 3757 3758 3761 3832 3832 3834 3839", "B3LYP-D4_atoms_Å": "Mn 0.000 0.000 0.000; O -1.270 1.076 1.271; C -2.501 0.555 1.282; C -3.550 1.089 2.047; C -4.834 0.514 2.033; C -5.082 -0.612 1.246; C -4.046 -1.165 0.472; C -2.757 -0.609 0.470; O -1.749 -1.110 -0.254; H -3.347 1.973 2.661; H -5.632 0.953 2.640; H -6.076 -1.067 1.227; H -4.231 -2.048 -0.149; O -0.334 1.253 -1.905; O 0.931 -1.393 1.578; O 1.362 -1.172 -1.376; O 1.746 1.377 0.494; H -1.247 1.573 -1.985; H 0.215 2.052 -1.966; H 0.286 -2.014 1.955; H 1.306 -0.930 2.345; H 1.646 -0.733 -2.194; H 2.172 -1.533 -0.983; H 2.404 1.517 -0.205; H 1.497 2.268 0.790", "its_clusters_with_outer_waters": [{"hydrogen_bonds_given_to_the_outer_waters": 7, "hydrogen_bonds_taken_from_them": 5, "ωB97M-V_charge_on_them_e": 0.02, "B3LYP-D4_bonds_to_the_centre_Å": {"phenolic O of C₆H₄O₂": [2.149, 2.156], "H₂O": [2.222, 2.248, 2.259, 2.274]}, "ωB97M-V_chemical_potential_less_that_with_no_outer_waters_kJ_per_mol": -41.1}], "the_first_cluster's_B3LYP-D4_atoms_Å": "Mn 0.000 0.000 0.000; O -1.259 1.108 1.345; C -2.530 0.671 1.286; C -3.605 1.398 1.816; C -4.916 0.900 1.748; C -5.161 -0.336 1.144; C -4.096 -1.076 0.606; C -2.782 -0.593 0.666; O -1.734 -1.272 0.158; H -3.401 2.364 2.287; H -5.740 1.482 2.168; H -6.179 -0.731 1.086; H -4.275 -2.045 0.131; O -0.779 1.000 -1.857; O 1.122 -1.185 1.583; O 1.113 -1.312 -1.463; O 1.555 1.587 -0.007; H -1.559 0.594 -2.308; H -0.964 1.969 -1.798; H 0.577 -1.985 1.765; H 1.304 -0.747 2.466; H 1.274 -0.883 -2.317; H 2.004 -1.528 -1.089; H 2.479 1.394 0.278; H 1.243 2.391 0.453; O -1.217 3.702 -1.583; H -0.860 3.777 -0.663; H -0.604 4.211 -2.135; O -2.891 -0.241 -3.096; H -2.806 -0.229 -4.061; H -2.676 -1.170 -2.826; O 0.818 -4.753 -0.274; H 0.469 -5.656 -0.288; H 0.253 -4.266 0.375; O 3.517 -4.508 0.120; H 3.755 -4.881 0.982; H 2.542 -4.660 0.032; O -2.205 -2.656 -2.026; H -2.018 -2.173 -1.164; H -1.334 -2.930 -2.349; O 3.292 -1.773 0.096; H 2.569 -1.646 0.762; H 3.509 -2.736 0.132; O -0.658 -3.254 1.475; H -1.218 -3.623 2.173; H -1.202 -2.552 1.002; O 1.631 0.001 3.904; H 2.428 0.557 3.736; H 0.869 0.627 3.976; O 3.895 1.464 3.284; H 4.676 1.170 3.775; H 4.062 1.197 2.349; O -0.258 3.493 0.948; H -0.760 2.652 1.173; H -0.399 4.103 1.686; O -0.582 1.610 3.877; H -1.295 1.260 4.431; H -0.860 1.413 2.938; O 4.101 0.767 0.634; H 4.828 1.108 0.092; H 4.012 -0.191 0.406"}], "run_times": ["a search by a learned potential (OrbMol-v2, with a cheap continuum), with single points and forces by B3LYP-D4 in C-PCM water in PySCF, 2 runs (28 to 32 atoms): 777 to 1,248 s each on 8 vCPUs (AMD EPYC, Intel Xeon).", "relaxation of the likeliest forms by B3LYP-D4 in C-PCM water, in PySCF, 3 runs (28 to 32 atoms): 872 to 1,428 s each on 16 vCPUs (AMD EPYC).", "a search by a learned potential (OrbMol-v2, with a cheap continuum), with single points by B3LYP-D4 in C-PCM water in PySCF, 2 runs (3 to 28 atoms): 18 to 1,207 s each on 8 vCPUs (AMD EPYC).", "relaxation of the likeliest forms by B3LYP-D4 in C-PCM water, in PySCF (3 atoms): 17 s on 4 vCPUs (AMD EPYC).", "vibrations by B3LYP-D4 in C-PCM water, in PySCF (3 atoms): 5 s on 4 vCPUs (AMD EPYC).", "def2-TZVPD single points in PySCF, in four functionals in SMD water, and in ωB97M-V also in C-PCM and a vacuum, 6 runs (3 to 25 atoms): 11 to 1,562 s each on 4 vCPUs (AMD EPYC).", "def2-TZVPD single points in PySCF, in four functionals in SMD water, and in ωB97M-V also in C-PCM and a vacuum, 6 runs (26 to 29 atoms): 838 to 1,148 s each on 8 vCPUs (AMD EPYC, Intel Xeon).", "vibrations by B3LYP-D4 in C-PCM water, in PySCF, 5 runs (22 to 26 atoms): 539 to 1,020 s each on 16 vCPUs (AMD EPYC).", "vibrations by B3LYP-D4 in C-PCM water, in PySCF (29 atoms): 958 s on 32 vCPUs (AMD EPYC).", "a search of outer waters by a learned potential (OrbMol-v2, with a cheap continuum), 3 runs (61 to 65 atoms): 1,542 to 2,079 s each on 32 vCPUs (AMD EPYC).", "relaxation with outer waters by B3LYP-D4 in C-PCM water, in PySCF, 3 runs (61 to 65 atoms): 1,090 to 3,395 s each on 32 vCPUs (AMD EPYC).", "def2-TZVPD single points in PySCF, in three functionals in SMD water, 3 runs (61 to 65 atoms): 1,200 to 2,381 s each on 32 vCPUs (AMD EPYC, Intel Xeon).", "vibrations with outer waters by B3LYP-D4 in C-PCM water, in PySCF, 10 runs (61 to 62 atoms): 1,688 to 3,002 s each on 32 vCPUs (AMD EPYC, Intel Xeon)."]}